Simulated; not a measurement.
{"what": "Modifying a surface, as before an etch: added H, on bare Mo(211)", "coverage": "16 H atoms in the cell, which is 16.5 per nm², or 2 for each (1×1) cell of the unreconstructed face", "series": "The coverage changes, through 1, 2, 4, 6, 8, 12, 16 and 24 in the cell.", "method": "Plane-wave PAW DFT in our DFT code, with a smooth cutoff centred on 570 eV, a shifted 3×4 mesh, a dipole correction, and Gaussian smearing of 0.2 eV, extrapolated to zero. Slabs and gases were relaxed in r²SCAN+rVV10. RPBE and rev-vdW-DF2 are single points on the r²SCAN+rVV10 structures and lattice, and of those only rev-vdW-DF2 has dispersion. The cell keeps the untreated lattice, so a modified layer can be strained. Energies have no zero-point, thermal or spin–orbit terms, and none is a barrier. Each slab's energy had a search for lower electronic states, spin-polarised ones included. Each gas is the lowest of a few shapes, in each functional's own lowest spin, which needn't be the measured ground state.", "starting_surface": "Mo₆₄, over 96.8 Å². The slab was cut from the bulk crystal, with 8 atomic layers. The lowest 3 are held at the bulk's places.", "search": "Basin hopping with short anneals, on the learned potentials PET-MAD-XS and PET-MAD-S (1.6), which have no spin, tried 23,331 structures, with the added atoms on the surface, in its bonds and beneath it. The lowest structures with other added elements were also tried here, first on a learned potential. The surface's own atoms could move, but none was added or lost. A structure didn't count if a molecule had come off (but for a hydride that hydrogen bonds hold), if two like added atoms had bonded, if one lay among the held atoms, or if it stood over 6 Å above the starting top. DFT calculated 9 of them and relaxed 8, with PET-MAD-S choosing the optimiser's steps. 8 others went uncalculated, for want of time. The lowest in this cell needn't be the real surface's form, nor one that it can reach.", "known_errors": "This kind's check against measurements passed for structures, and missed for energies and levels. In r²SCAN+rVV10, 25 bond lengths of adatoms on metals, Si and Ge were off by a mean 1.3% (0.03 Å), and the commonest site was right in all 30 layers, though for I on Ni(100) the lowest structure was a rebuilt one, and not the measured overlayer. It overbound H, O, Cl and I on metals by a mean 12% of the bond to the free atom (0.41 eV in 14 cases, against a mark of 8%), and by 28% in the four with a halogen. On those 14, rev-vdW-DF2 erred by 12% and RPBE by 5%. They take the lowest calculated coverage, which can be below the measured one. In r²SCAN+rVV10, eight changes of a work function, ionisation energy or electron affinity were off by a mean 38% (0.51 eV, against a mark of 25%), and 11 of 12 measured signs were right. The largest error was 87% (2.6 eV), for O on diamond, where the search found a rebuilt layer that the real surface needn't have. Against nine measured enthalpies of reactions among main-group gases, the bare electronic energies were off by a mean 2% (0.16 eV) in r²SCAN+rVV10, 8% in RPBE, 5% in rev-vdW-DF2 and 2% in HSE06. Against four of tungsten's fluorides, which also lack spin–orbit coupling, r²SCAN+rVV10 overbound by a mean 7% (0.9 eV). Removal energies haven't been checked against measurements, and aren't etch rates. They can jump by several eV between coverages, with how well the hole heals. Of about 1,600 whose remaining atoms another calculation also reached, a fifth were over 10% lower with the rest in its lowest known form. RPBE's removal energies can be far below the others'. In one test each on Si, TiN and HfO₂, relaxing the slabs in RPBE at its own volume raised them by 1, 5 and 19% (up to 0.65 eV), which closed under a fifth of that difference. A second search, twice as hard and from another seed, ended over 0.05 eV a cell above or below the first in 3 of 78 plain overlayers, and in 33 of 76 rebuilt layers. Those 33 differed by a median 3% of the mean reaction energy (0.04 eV), and four by over 10%. On the same structures and one k-point, VASP differed from our DFT code by a mean 0.7% in both 173 reaction energies (0.01 eV) and 100 removal energies (0.03 eV).", "doubts": ["Some of these results are doubtful; see the notes after them."], "lowest_structure_in_r²SCAN+rVV10": "The added atoms lie on the surface, and break none of its back bonds.", "reaction_energies_eV (negative is downhill)": [{"reaction": "1/2 H₂(g) → H(surface)", "mean_from_the_starting_surface": {"r²SCAN+rVV10": -0.71, "RPBE": -0.48, "rev-vdW-DF2": -0.61}, "methods_on_its_sign": "they agree", "mean_from_12_to_16_in_the_cell": {"r²SCAN+rVV10": -0.47, "RPBE": -0.26, "rev-vdW-DF2": -0.39}}, {"reaction": "H(g) → H(surface)", "mean_from_the_starting_surface": {"r²SCAN+rVV10": -3.05, "RPBE": -2.77, "rev-vdW-DF2": -3.04}, "methods_on_its_sign": "they agree"}], "taking_off_an_atom": {"about": "The energy to take one atom of the surface into the gas, alone or with ligands from within 5 Å. PET-MAD-S ranked up to 12 unlike atoms that have enough within that reach, mostly with only their own and the nearest others, and DFT relaxed what the easiest of those left behind. That had no further search, so each value is an upper bound on its reaction's energy in this cell. A lone atom was taken from a modified site. Bonds and moves are net changes, since a like atom can drop into the hole. Only these products were tried.", "from_this_surface": [{"leaves_as": "Mo(g)", "its_unpaired_electrons_in_r²SCAN+rVV10": 6, "energy_eV": {"r²SCAN+rVV10": 7.57, "RPBE": 7.08, "rev-vdW-DF2": 8.21}, "methods_on_the_sign": "they agree", "bonds_cut": {"Mo–Mo": 5, "Mo–H": 4}, "net_bonds_gained_by_the_rest": {"Mo–H": 4}, "atoms_tried": 3, "largest_move_of_the_rest_Å": 1.99, "doubts": ["Some of these results are doubtful; see the notes after them."], "notes_on_the_results": {"doubts": ["It's magnetic in r²SCAN+rVV10 (1.5 μB over all atoms) but hardly or not at all in RPBE, so that may be r²SCAN's known excess of magnetism."]}}], "from_the_starting_surface": [{"leaves_as": "Mo(g)", "its_unpaired_electrons_in_r²SCAN+rVV10": 6, "energy_eV": {"r²SCAN+rVV10": 7.0, "RPBE": 6.47, "rev-vdW-DF2": 7.65}, "methods_on_the_sign": "they agree", "bonds_cut": {"Mo–Mo": 5}, "atoms_tried": 3, "largest_move_of_the_rest_Å": 0.06, "doubts": ["Some of these results are doubtful; see the notes after them."], "notes_on_the_results": {"doubts": ["It's magnetic in r²SCAN+rVV10 (1.6 μB over all atoms) but hardly or not at all in RPBE, so that may be r²SCAN's known excess of magnetism.", "In r²SCAN+rVV10 the program warned of: unconfirmed state.", "In RPBE the program warned of: unconfirmed state.", "In rev-vdW-DF2 the program warned of: unconfirmed state."]}}]}, "the_modified_layer": {"about": "All in r²SCAN+rVV10, as means over each group. For the surface's own atoms, two numbers are the values before and after the modification. Bonds are judged by distance. A back bond joins two of the starting surface's atoms, other than H and terminal groups, and counts as broken once it's 25% longer or another atom has gone into it. ICOHP (more negative for a stronger covalent bond, and not a bond energy) and the bond order ICOBI come from our DFT code's own, still provisional projection, and compare only between bonds of the same elements. Bader's charges are left out where their basins are in doubt. Löwdin's depend on the projection, and show only trends.", "added_atoms": [{"atoms": "8 H, bonded to 3 Mo", "height_over_those_Å": 1.05, "Bader_charge_e": -0.43, "Löwdin_charge_e": -0.19, "H–Mo": {"length_Å": 2.005, "range_Å": [1.89, 2.12], "ICOHP_eV": -1.5, "ICOBI": 0.21}}, {"atoms": "8 H, bonded to 2 Mo", "height_over_those_Å": 1.31, "Bader_charge_e": -0.45, "Löwdin_charge_e": -0.25, "H–Mo": {"length_Å": 1.886, "ICOHP_eV": -2.12, "ICOBI": 0.34}}], "lowest_and_highest_added_atom_over_the_starting_top_Å": [0.39, 1.42], "mean_distance_to_the_nearest_like_added_atom_Å": {"H": 2.56}, "the_surface's_atoms": [{"atoms": "12 Mo, bonded to 2 H of the added atoms", "rise_Å": 0.04, "Bader_charge_e": [-0.02, 0.36], "change_of_Löwdin_charge_e": 0.19, "back_bonds_an_atom": {"before": 6.3, "kept": 6.3}, "kept_back_bonds": {"to": "Mo", "length_Å": [2.688, 2.708], "ICOHP_eV": [-2.25, -2.05], "ICOBI": [0.608, 0.545]}}, {"atoms": "4 Mo, bonded to 4 H of the added atoms", "rise_Å": 0.11, "Bader_charge_e": [-0.16, 0.58], "change_of_Löwdin_charge_e": 0.34, "back_bonds_an_atom": {"before": 5.0, "kept": 5.0}, "kept_back_bonds": {"to": "Mo", "length_Å": [2.644, 2.697], "ICOHP_eV": [-2.58, -2.08], "ICOBI": [0.743, 0.578]}}], "broken_back_bonds_in_the_cell": 0, "the_cell's_net_and_summed_absolute_moments_μB": {"before": [0.0, 1.5], "after": [-0.0, 1.4], "note": "1.4 of that last sum lies on the held atoms at the slab's back, and not in the modified layer."}}, "levels_eV": {"work_function_before_and_after": {"r²SCAN+rVV10": [4.2, 5.08], "RPBE": [3.93, 4.88], "rev-vdW-DF2": [4.35, 5.2]}, "its_change": {"r²SCAN+rVV10": 0.88, "RPBE": 0.94, "rev-vdW-DF2": 0.85}}, "other_structures": {"others_that_r²SCAN+rVV10_relaxed_to_within_0.01_to_0.2_eV_a_cell": 1, "some_with_other_sites_or_bonds (which needn't be the next lowest)": [{"r²SCAN+rVV10_energy_above_this_one_eV_a_cell": 0.71, "added_atoms": "16 H bonded to 3 Mo. Broken bonds of the surface's own: 0."}, {"r²SCAN+rVV10_energy_above_this_one_eV_a_cell": 0.78, "added_atoms": "9 H bonded to 3 Mo; 7 H bonded to 2 Mo. Broken bonds of the surface's own: 0."}, {"r²SCAN+rVV10_energy_above_this_one_eV_a_cell": 0.96, "added_atoms": "8 H bonded to 2 Mo; 6 H bonded to 3 Mo; 1 H bonded to 4 Mo; 1 H bonded to 4 Mo, with at least one of those over 0.6 Å above it. Broken bonds of the surface's own: 0."}]}, "structure": {"about": "Relaxed in r²SCAN+rVV10, in Cartesian Å, and without its 32 deepest atoms.", "cell": [[10.891, 0.0, 0.0], [0.0, 8.893, 0.0], [0.0, 0.0, 28.0]], "added": ["H 7.61 4.45 12.20", "H 2.16 4.45 12.20", "H 4.88 4.45 12.20", "H 10.33 4.45 12.20", "H 4.95 0.00 12.18", "H 10.39 0.00 12.18", "H 2.22 0.00 12.18", "H 7.67 0.00 12.18", "H 0.58 2.47 11.17", "H 6.03 2.47 11.17", "H 8.75 2.47 11.17", "H 3.31 6.42 11.17", "H 3.31 2.47 11.17", "H 6.03 6.42 11.17", "H 8.75 6.42 11.17", "H 0.58 6.42 11.17"], "others": ["Mo 3.50 4.45 10.89", "Mo 6.22 4.45 10.89", "Mo 8.94 4.45 10.89", "Mo 0.77 4.45 10.89", "Mo 3.57 0.00 10.87", "Mo 6.30 0.00 10.87", "Mo 9.02 0.00 10.87", "Mo 0.85 0.00 10.87", "Mo 1.77 2.20 9.73", "Mo 4.50 2.20 9.73", "Mo 7.22 2.20 9.73", "Mo 9.94 2.20 9.73", "Mo 4.50 6.69 9.73", "Mo 7.22 6.69 9.73", "Mo 9.94 6.69 9.73", "Mo 1.77 6.69 9.73", "Mo 5.47 4.45 8.40", "Mo 8.19 4.45 8.40", "Mo 0.03 4.45 8.40", "Mo 2.75 4.45 8.40", "Mo 5.48 0.00 8.38", "Mo 0.03 0.00 8.38", "Mo 8.20 0.00 8.38", "Mo 2.75 0.00 8.38", "Mo 9.09 6.67 7.17", "Mo 6.36 2.23 7.17", "Mo 6.36 6.67 7.17", "Mo 9.09 2.23 7.17", "Mo 0.92 2.23 7.17", "Mo 0.92 6.67 7.17", "Mo 3.64 6.67 7.17", "Mo 3.64 2.23 7.17"]}, "second_code": {"method": "r²SCAN+rVV10 single points on the same structures, in our DFT code and in VASP (600 eV), in eV. Both use one k-point, so they compare the codes and aren't converged values.", "1/2 H₂(g) → H(surface)": {"our DFT code": -0.73, "VASP": -0.74}}, "notes_on_the_results": {"doubts": ["It's magnetic in r²SCAN+rVV10 (1.4 μB over all atoms) but hardly or not at all in RPBE, so that may be r²SCAN's known excess of magnetism.", "Of the starting surface: It's magnetic in r²SCAN+rVV10 (1.5 μB over all atoms) but hardly or not at all in RPBE, so that may be r²SCAN's known excess of magnetism."]}, "run_times": ["r²SCAN+rVV10 relaxation of the starting surface in our DFT code, with other functionals' single points (64 atoms): 2,673 s on 32 vCPUs (AMD EPYC).", "r²SCAN+rVV10 relaxations of a gas in our DFT code, with other functionals' single points, 3 runs (1 to 2 atoms): 29 to 924 s each on 8 vCPUs (AMD EPYC).", "relaxations with the treatment undone, on the learned potential PET-MAD-S (1.6): 21 s on 32 vCPUs (AMD EPYC 9755).", "r²SCAN+rVV10 relaxations of the surfaces that products leave behind, in our DFT code, with other functionals' single points, 2 runs (63 to 79 atoms): 2,198 to 7,773 s each on 32 vCPUs (AMD EPYC, Intel Xeon).", "basin hopping on the learned potentials PET-MAD-XS and PET-MAD-S (1.6), 2 runs (80 atoms): 1,510 to 1,937 s each on 16 vCPUs (AMD EPYC, Intel Xeon).", "r²SCAN+rVV10 relaxations of a coverage's candidates in our DFT code, with other functionals' single points, 4 runs (80 atoms): 5,874 to 26,140 s each on 32 vCPUs (AMD EPYC, AMD EPYC 9755, Intel Xeon).", "relaxations with a learned potential, and not DFT (80 atoms): 1 s on one shared H100.", "single point with r²SCAN+rVV10 in our DFT code, 2 runs (64 to 80 atoms): 975 to 1,374 s each on 16 vCPUs (Intel Xeon)."]}